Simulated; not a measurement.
{"formula": "K9Sm3Si12O32F2", "space_group": "P-1", "property": "band gap", "method": {"name": "HSE06, without phonons or spin–orbit coupling", "program": "our DFT code"}, "notes": ["Real 4f levels can lie within the gap, and absorb light below it.", "Coordinates of k are in the reciprocal axes of the conventional cell.", "The remaining notes are on the crystal's structure and ground state.", "Sm is calculated as trivalent, with its 4f electrons held in the core, so their moment and levels are left out. Its PAW file is pslibrary's, regenerated with an added f projector that was set by agreement with VASP.", "Sm's empty 4f level may really lie below the conduction band, and narrow the gap."], "values": {"band_gap_eV": 6.33, "gap_type": "direct", "valence_top_at": "Γ", "conduction_bottom_at": "Γ", "least_direct_gap_eV": 6.33}, "structure": {"cell": {"a": 6.918, "b": 11.401, "c": 11.496, "alpha": 87.44, "beta": 89.57, "gamma": 80.16}, "sites": [["K", "1a", 0, 0, 0], ["K", "2i", 0.2302, 0.385, 0.9816], ["K", "2i", 0.3294, 0.1518, 0.7862], ["K", "2i", 0.3298, 0.1924, 0.2205], ["K", "2i", 0.4854, 0.6698, 0.488], ["Sm", "1f", 0.5, 0, 0.5], ["Sm", "2i", 0.0153, 0.5153, 0.665], ["Si", "2i", 0.0519, 0.2326, 0.5115], ["Si", "2i", 0.1566, 0.9109, 0.3029], ["Si", "2i", 0.1622, 0.8604, 0.6902], ["Si", "2i", 0.188, 0.6958, 0.1617], ["Si", "2i", 0.2181, 0.6645, 0.8844], ["Si", "2i", 0.4807, 0.4827, 0.2582], ["O", "2i", 0.0027, 0.3488, 0.788], ["O", "2i", 0.0105, 0.7876, 0.6257], ["O", "2i", 0.0273, 0.3752, 0.5185], ["O", "2i", 0.0419, 0.9914, 0.7242], ["O", "2i", 0.0449, 0.6003, 0.8454], ["O", "2i", 0.116, 0.8171, 0.4073], ["O", "2i", 0.1881, 0.8373, 0.1827], ["O", "2i", 0.2115, 0.6852, 0.0224], ["O", "2i", 0.217, 0.7947, 0.8185], ["O", "2i", 0.2662, 0.1632, 0.5425], ["O", "2i", 0.3116, 0.4163, 0.3096], ["O", "2i", 0.3447, 0.5159, 0.6518], ["O", "2i", 0.3434, 0.9684, 0.3287], ["O", "2i", 0.3548, 0.8702, 0.6186], ["O", "2i", 0.394, 0.6239, 0.2191], ["O", "2i", 0.435, 0.582, 0.8635], ["F", "2i", 0.2459, 0.1576, 0.004]], "relaxed_in": "r²SCAN", "starting_structure": "a measured one from the Crystallography Open Database"}, "ground_state": {"method": "r²SCAN", "program": "our DFT code", "energy_above_hull_meV_per_atom": 0, "band_gap_eV": 5.28, "magnetic_order_without_4f_moments": "none"}, "notes_on_the_results": {"notes": ["The valence bands are as high at the zone-boundary point k = (0, 0, 0.5), to within 0.01 eV."], "on_the_method": {"known_error": "In our tests on 19 crystals other than halides to which it gave over 6 eV, HSE06 missed the measured gap, mostly an edge of absorption, by 0.65 eV on average, and was usually too narrow."}}, "run_times": {"this_property": ["Our DFT code, HSE06 single point with band energies (58 atoms, 6 k-points, bands at 7 k-points): 8.2 min on 32 vCPUs (AMD EPYC)."]}}